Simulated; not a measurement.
{"formula": "VCrNiIr", "space_group": "Pmmm", "property": "magnetic ground state among collinear orders", "method": {"name": "r²SCAN", "program": "dft", "known_error": "On metals of V to Ni other than oxides and halides in our tests, it told rightly whether a magnet has a net moment or is an antiferromagnet in 82 of 96, made strong magnets' net moments 14% too large on average, and gave moments to 13 of 22 that have no magnetic order. Its competing phases and elements may have used any of our builds. Put on one zero, their energies agreed within 0.13 meV per atom in nine of ten, but about one magnetic run in fifty ended in another state."}, "notes": ["The moments are spins alone, and a site's is that within a sphere whose radius is about 0.4 of its atom's shortest bond.", "The values with spin–orbit coupling rest on a further run, with no atom moved and the spins started along c. All the others leave it out.", "Moments that are too large can reverse the polarisation's sign, as they do in iron.", "r²SCAN puts the magnetic metals Cr, Fe and Co too low in energy beside many of their compounds, so one that has been made can seem unstable, most of all where that element is among its competing phases.", "In our tests r²SCAN made most magnetic metals' net moments too large, a few by over half. A weak moment can be several times too large, and even a large one may not be real."], "caution": "Some of these results are doubtful; see the notes after them.", "structure": {"cell": {"a": 3.636, "b": 3.749, "c": 3.699}, "sites": [["V", "1a", 0, 0, 0], ["Cr", "1f", 0.5, 0.5, 0], ["Ni", "1g", 0, 0.5, 0.5], ["Ir", "1d", 0.5, 0, 0.5]], "relaxed_in": "r²SCAN", "starting_structure": "a calculated one from the Alexandria database"}, "values": {"magnetic_order": "ferrimagnetic", "kind_of_order_is_decided_in_this_method": true, "net_moment_μB_per_formula_unit": 1.4, "magnetisation_T": 0.32, "site_moments_μB": {"V": -0.89, "Cr": 2.27, "Ni": -0.07}, "spin_polarisation_at_fermi_level_percent": -35, "with_spin_orbit": {"sizes_of_spin_moments_μB": {"V": 0.89, "Cr": 2.26}, "net_spin_moment_μB_per_formula_unit": 1.39}, "without_it_on_the_same_k_points": {"sizes_of_spin_moments_μB": {"V": 0.89, "Cr": 2.27}, "net_spin_moment_μB_per_formula_unit": 1.41}, "list_of_orders": [{"order": "the ground state's order (spins opposed in all of the Cr–V pairs at 2.61 Å, none of the Cr–Cr pairs at 3.63 Å, none of the V–V pairs at 3.70 Å, none of the Cr–Cr pairs at 3.70 Å and none at 3.75 Å)", "energy_meV_per_magnetic_atom": 0}, {"order": "spins opposed in all of the Cr–Cr pairs at 3.63 Å, all at 3.70 Å and all at 3.75 Å (no moment on V)", "energy_meV_per_magnetic_atom": 24}, {"order": "spins opposed in all of the Cr–V pairs at 2.61 Å, none of the Cr–Cr pairs at 3.63 Å, all of the V–V pairs at 3.70 Å, all of the Cr–Cr pairs at 3.70 Å and none at 3.75 Å (0.7 μB on V)", "energy_meV_per_magnetic_atom": 42}]}, "ground_state": {"method": "r²SCAN", "program": "dft", "energy_above_hull_meV_per_atom": 57}, "notes_on_the_results": {"notes": ["By their coarse meshes of k-points, the list's energies can be several meV off.", "The polarisation is averaged over about 0.1 eV, and is negative since it favours the minority spin.", "Spins are opposed in all of the Cr–V pairs at 2.61 Å and in none of the Cr–Cr pairs at 3.64 Å.", "This is the lowest state found from 11 collinear starts. The list's distances and energies, per V or Cr atom, are from rougher runs with fewer k-points, on the structure relaxed from parallel spins. Some spins of a parallel start turned over by themselves, so there is no relaxed parallel state to compare with. The list leaves out further states, from +48 up."]}}